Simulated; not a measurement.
{"formula": "CuF", "space_group": "F-43m", "property": "relaxed structure and ground state", "method": {"name": "HSEsol", "program": "dft", "in_general": "The crystal is relaxed with density functional theory in a plane-wave PAW code, using HSEsol, a hybrid of PBEsol with a quarter of exact exchange at short range, with spin. DFT starts from a learned potential's guess (PET-MAD or PET-OMat) where that lies near the starting structure, and from the starting structure too where the guess goes far. A few collinear magnetic orders are tried wherever a moment survives, and the relaxation keeps the starting symmetry unless such an order lowers it. All this is at 0 K, for perfectly ordered crystals, without zero-point energy, spin–orbit coupling, a Hubbard U or long-range dispersion forces. Here r²SCAN relaxes each crystal first and searches its magnetic orders. HSEsol then relaxes it again on a coarser k-mesh, and its energy is corrected to the usual mesh by the change that r²SCAN shows between the two. In HSE06, where we tested it, that leaves an error of about 2 meV per atom in an insulator, and up to 20 in a metal. Where both functionals give a crystal no moments and a gap of over 0.15 eV, and r²SCAN shows that the coarser mesh displaces its structure, that is corrected in the same way.", "caveats": ["HSEsol keeps HSE06's screening length, which HSE06's authors chose partly by its agreement with 13 solids' measured band gaps, and this crystal may have been among them.", "This zinc-blende CuF rests on an early report, and its existence is doubted."]}, "structure": {"cell": {"a": 4.778}, "sites": [["Cu", "4a", 0, 0, 0], ["F", "4c", 0.25, 0.25, 0.25]], "relaxed_in": "HSEsol", "starting_structure": "a calculated one from the Materials Project", "before_relaxation": {"space_group": "F-43m", "cell": {"a": 4.847}, "sites": [["Cu", "4a", 0, 0, 0], ["F", "4c", 0.25, 0.25, 0.25]]}}, "values": {"volume_Å3_per_atom": 13.64, "density_g_per_cm3": 5.03, "formation_energy_eV_per_atom": -0.975, "band_gap_eV": 0.28, "least_direct_gap_eV": 0.28, "magnetic_order": "none"}, "notes_on_the_results": {"notes": ["Relaxed CuF: space group F-43m, 2 atoms in the primitive cell, 13.64 Å³ per atom, 5.03 g/cm³", "Neighbours: Cu has 4 F at 2.07 Å [CuF₄ tetrahedron]. F has 4 Cu at 2.07 Å. The shortest Cu–Cu distance is 3.38 Å.", "Formation energy: −0.975 eV per atom, from fcc Cu (space group Fm-3m) and F₂ molecules.", "Magnetism: no moments. No lower state with moments came from a search in r²SCAN, or from a start with high spins in HSEsol.", "r²SCAN had relaxed the crystal to 13.65 Å³ per atom.", "Band gap (HSEsol): 0.28 eV, direct, at Γ. On this structure r²SCAN has no gap."]}, "run_times": {"this_calculation": ["The learned potential PET-MAD, first guess at the structure, which DFT may not use (2 atoms): 13 s on 4 vCPUs (Intel Xeon).", "r²SCAN single point, 9 runs: from 1 s (2 atoms, 9×9×9 k-mesh, light settings) to 12 s (4 atoms, 432 k-points, spin-polarised, light settings) on 4 vCPUs, summing to 42 s.", "r²SCAN relaxation, 2 runs (2 atoms): 8 s (20×20×20 k-mesh, 2 steps) and 89 s (15×15×15 k-mesh, spin-polarised, 4 steps) on 4 vCPUs.", "HSEsol single point, 5 runs (2 atoms): from 7 s (8×8×8 k-mesh) to 33 s (12×12×12 k-mesh, spin-polarised) on 16 vCPUs (AMD EPYC), summing to 97 s.", "PBEsol+U single point (2 atoms, 5×5×5 k-mesh, spin-polarised): 1 s on 4 vCPUs (AMD EPYC).", "HSEsol relaxation (2 atoms, 12×12×12 k-mesh, 3 steps): 55 s on 16 vCPUs (AMD EPYC).", "r²SCAN single point with band energies (2 atoms, 12×12×12 k-mesh, bands at 232 k-points): 6 s on 4 vCPUs (Intel Xeon).", "HSEsol single point with band energies, 2 runs (2 atoms, 8×8×8 k-mesh): 7 s (bands at 2 k-points) and 9 s (bands at 4 k-points) on 16 vCPUs.", "Together these used 55 vCPU-minutes."]}}